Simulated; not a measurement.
{"formula": "Y2Si4CN6", "space_group": "P2_1/c", "property": "refractive index and optical absorption", "method": {"name": "r²SCAN by independent particles, moved to HSE06's gap, without excitons, local fields, phonons or spin–orbit coupling", "program": "dft", "known_error": "In our tests on 54 crystals with direct gaps over 1.2 eV, it missed the refractive index measured below the gap by 3% on average, while Abbe numbers were about a quarter too high, and absorption near the edge was often only half the measured."}, "notes": ["The remaining notes are on the crystal's structure and ground state.", "The gap in r²SCAN is typically 20 to 30% too narrow, by our tests."], "structure": {"cell": {"a": 5.921, "b": 9.922, "c": 11.882, "beta": 119.63}, "sites": [["Y", "4e", 0.1562, 0.0875, 0.4185], ["Y", "4e", 0.1703, 0.066, 0.9053], ["Si", "4e", 0.1772, 0.2276, 0.659], ["Si", "4e", 0.2993, 0.706, 0.8238], ["Si", "4e", 0.3362, 0.7119, 0.5792], ["Si", "4e", 0.495, 0.5205, 0.2496], ["C", "4e", 0.4762, 0.7085, 0.2466], ["N", "4e", 0.0037, 0.2097, 0.0018], ["N", "4e", 0.0184, 0.2378, 0.2455], ["N", "4e", 0.2015, 0.054, 0.6371], ["N", "4e", 0.2603, 0.5361, 0.7788], ["N", "4e", 0.4405, 0.5441, 0.6016], ["N", "4e", 0.4614, 0.7155, 0.9901]], "relaxed_in": "r²SCAN", "starting_structure": "a calculated one from the Materials Project"}, "values": {"refractive_index_at_long_wavelengths": 2.22, "electronic_permittivity": 4.91, "refractive_index_at_589_nm": 2.27, "refractive_index_at_589_nm_by_polarisation": {"along b": 2.26, "nearly perpendicular to the ab plane": 2.28, "at 7° from a": 2.28}, "birefringence_at_long_wavelengths": 0.025, "birefringence_at_589_nm": 0.026, "abbe_number": 31, "onset_of_direct_absorption_at_1_per_μm_eV": 4.63, "onset_above_band_gap_eV": 0.28, "onset_of_direct_absorption_at_10_per_μm_eV": 4.98, "direct_absorption_at_589_nm_per_μm": 0, "efficiency_of_an_ideal_solar_cell_0.5_μm_thick_by_direct_absorption_percent": 0.0}, "ground_state": {"method": "r²SCAN", "program": "dft", "energy_above_hull_meV_per_atom": 0, "magnetic_order": "none"}, "notes_on_the_results": {"notes": ["Every transition is moved up by 0.75 eV, which makes the least direct gap 4.38 eV, as in HSE06. The band gap in HSE06 is 4.35 eV, and without phonons nothing is absorbed between the two.", "The transition across r²SCAN's least direct gap, at Γ, is forbidden or nearly so: its Kane energy 2|p|²/m is under 0.01 eV. The first transition at that point whose mean Kane energy is 1 eV or more lies 0.64 eV higher.", "The polarisations' onsets lie close together: their spread, from where one reaches 1 per μm to where all do, is 0.06 eV.", "Up to 11 eV, the mean ε₂, smoothed, has a peak of 7.9 at 9.3 eV.", "The onsets share the error of HSE06's gap. In our tests on crystals other than halides to which it gave 4 to 6 eV, HSE06 missed 14 measured band gaps by 0.4 eV on average, nearly always too narrow, and 28 edges of absorption by as much, either way."]}, "run_times": {"this_property": ["HSE06 single point with band energies (52 atoms, 8 k-points, bands at 1 k-point): 39 s on 16 vCPUs (AMD EPYC).", "r²SCAN single point with independent-particle optics, 2 runs (52 atoms, 36 k-points): 25 s (1 k-point for the optics, 123 empty bands) and 12 min (178 empty bands) on 16 vCPUs (AMD EPYC).", "Together these used 3.4 vCPU-hours."]}}